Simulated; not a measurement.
{"fragment": "AlH(CH3)", "formula": "AlCH4", "covered_by": "(Cp)*, 7 in the cell, or 3.8 a nm²", "abbreviations": {"Cp": "cyclopentadienyl, C5H5"}, "face": "θ-CuAl₂(001)", "about": "Part of a network of reactions for the thermal atomic layer deposition of CuAl2 on itself. The slab was cut from the crystal at rev-vdW-DF2's lattice (a = 6.044, c = 4.870 Å), and is 7.1 Å thick, with its lowest 55% of atoms held and Al outermost. In rev-vdW-DF2 it had the lowest surface energy of 29 endings of 9 low-index faces that aren't polar, each in its smallest cell, at chemical potentials midway between those of the film's equilibria with its two neighbouring solids. In rev-vdW-DF2's tests of this slab with Cl, CO and an adatom, a finer k-mesh than the energies' moved an energy of adsorption by up to 0.07 eV (5.8%), a wider cell (where the site was the same) by 0.02 eV (1.8%), and more held layers by 0.10 eV (8.0%), where the percentages are of those energies' mean size. The film is taken to be this form of the crystal, though it may grow in another, or be amorphous.", "method": "Plane-wave PAW DFT in our DFT code. rev-vdW-DF2 made the structures and vibrations, from starts that learned potentials proposed, and r²SCAN+rVV10, optB88-vdW and RPBE are single points on those structures. optB88-vdW is close kin to rev-vdW-DF2, so their agreement shows little. RPBE has no dispersion, so it binds large fragments too weakly, to the slab and to each other. A star marks what is adsorbed. Energies are electronic, with no zero-point energy unless they say so. PET-MAD ran with D3 dispersion. The slab is Al80Cu30, with its lowest 60 atoms held, in a cell of 1.83 nm² by 27.5 Å, with a dipole correction. Its k-mesh is 2×2 shifted for structures and 3×3 for energies, which are extrapolated from a Gaussian smearing of 0.2 eV. Each energy had a search for lower electronic states. rev-vdW-DF2's also tested for a magnet, and the other methods have spin only where it found one. In a bond or a structure the slab's atoms are marked (s) and the layer's (l), and z is from the slab's highest atom under the layer alone. Atoms count as bonded within 1.22 times the sum of their covalent radii plus 0.1 Å, and hollows of different stacking aren't told apart. Wavenumbers are with the slab held still, so by the reduced mass the stretch of a bond to one of its atoms is too low, by up to about half where that atom is much the lighter. The layer is held still too, so the stretch of a heavy atom's bond to one of its light atoms can be several times too low. The layer's copies are spectators, and whatever the equation names is added to them. Every structure has that same count, which stay whole on the slab but are arranged anew, and its energy is taken against the layer alone, as its own search arranged it, which needn't be the lowest way. What is added can squeeze the spectators into the rest of a small cell, which can cost more than on a wide face at this coverage. Only a metal atom that is added, bare or in a complex, may bond to spectators, and not if one of its ligands is their like. Any other bond to one counts as another species, and so as another step. Whether such a layer would form, or last at a process's temperature, isn't tested here.", "the_layer_alone_in_rev-vdW-DF2": {"copies_by_their_bonds": {"C to 1 Al (×3)": 3, "C to 1 Al (×2)": 2, "C to 1 Al": 2}, "it_rebuilds_the_face": "It moves atoms of the slab by up to about 0.9 Å."}, "known_errors": ["Against 9 binding energies of H, O and small molecules on Ru, Rh and Ir, derived from measurements, the mean absolute error was 0.33 eV (29% of the mean size) in rev-vdW-DF2, 0.49 (43%) in r²SCAN+rVV10, 0.33 (29%) in optB88-vdW and 0.29 (25%) in RPBE. In rev-vdW-DF2, all of them were too strong. RPBE's error is mostly that of NH₃ and two alkanes, which it binds too weakly or not at all. In rev-vdW-DF2, 7 differences between them of over 0.2 eV (0.61 on average) were 25% off, and 100% had the right sign. So rev-vdW-DF2 missed our pass mark (0.2 eV and 25%, with differences under 50% off and 85% right in sign). Trends between faces are barely tested. No measured case had a halogen, a precursor or a large ligand, or was on Mo or a compound.", "In all 26 whole reactions that were checked against tabulated enthalpies (of metal halides, carbonyls and RuO₄), all four methods put the way from the gaseous precursor to the film too far uphill, by a mean 1.6 to 1.9 eV a molecule (47% to 57% of the mean size). Their spread doesn't show this error, and how it's shared among the steps is unknown.", "That check is of clean faces. Among spectators only two values were checked, water's binding among O on Ru and CO's barrier to burning among O on Rh (with 0.44 of a layer, against the measured 0.5), and the mean absolute error was 0.18 eV (20% of the mean size) in rev-vdW-DF2, 0.33 (37%) in r²SCAN+rVV10, 0.18 (21%) in optB88-vdW and 0.27 (30%) in RPBE. These are too few for a pass.", "A lower arrangement may exist. A fragment that is no step's reactant has seldom had such a start.", "Of 161 random states and tops on covered faces, a search twice as long from another seed found one lower by over 0.1 eV for 29 (18%), by 1.12 eV at most, and only a higher one for 25. It found one for 1 of the 2 that had none.", "In 14 random cases with no spin in the narrower cells, VASP's r²SCAN+rVV10 gave the saddles' heights over their two ends within 0.008 eV of this program's on average (1.0% of their mean size), and 0.04 eV at worst."], "search": "The learned potential PET-MAD relaxed 122 starts, and then 64 changes to the lowest. Some were set aside, as a spectator rose out of contact with the slab (43 starts); one of the slab's atoms left its site (9 starts); it bonded to a spectator (3 starts); it broke up (3 starts); two spectators came within bonding distance (1 start). Another learned potential relaxed the lowest again. DFT relaxed 3 of the proposed structures.", "reaction": "Al(solid) + CH4(g) → AlH(CH3)*", "its_energy_eV": {"covered": {"rev-vdW-DF2": 1.13, "r²SCAN+rVV10": 1.01, "optB88-vdW": 1.06, "RPBE": 2.03, "range": "1.02 eV, 78% of their mean size (0.12 eV without RPBE)", "signs": "agree"}, "clean": {"rev-vdW-DF2": 0.0, "r²SCAN+rVV10": 0.04, "optB88-vdW": -0.22, "RPBE": 0.23}}, "rise_from_the_clean_face_eV": {"rev-vdW-DF2": 1.13, "r²SCAN+rVV10": 0.97, "optB88-vdW": 1.28, "RPBE": 1.8, "range": "0.83 eV, 64% of their mean size (0.31 eV without RPBE)", "signs": "agree"}, "in_rev-vdW-DF2": {"bonded": "Al to 3 Al and 1 Cu; H to 1 Al; Al to a spectator's C", "bonded_on_the_clean_face": "Al to 3 Al; H to 1 Al", "bonds_to_the_slab_Å": {"Al1–Cu(s)": [2.76], "Al1–Al(s)": [2.83, 2.9, 2.94], "H6–Al(s)": [1.7]}, "own_bonds_Å": {"Al1–C2": 2.0, "C2–H3": 1.1, "C2–H4": 1.1, "C2–H5": 1.1, "Al1–H6": 1.79}, "bader_charge_e": 0.3, "bader_charges_e": {"Al1": 1.83, "C2": -0.67, "H3": -0.01, "H4": -0.01, "H5": -0.01, "H6": -0.82}, "work_function_eV": {"the_layer_alone": 4.17, "with_it": 4.21}, "wavenumbers_cm-1": "96 137 164 191 247 319 509 564 606 641 1140 1150 1397 1399 1461 2917 2984 3026", "to_the_nearest_spectators_Å": ["Al1–C(l) 2.04", "H6–H(l) 1.95", "H3–H(l) 2.04"], "structure_Å": "Al1 0.00 0.00 1.26; C2 -1.39 0.00 2.70; H3 -1.29 0.88 3.35; H4 -2.45 -0.11 2.40; H5 -1.15 -0.88 3.33; H6 0.16 -1.78 1.10; Cu(s) 0.38 0.01 -1.47; Al(s) 0.41 -2.25 -0.51; Al(s) 0.22 2.31 -0.54; Al(s) -2.01 -0.28 -0.70; C(l) 1.81 0.32 2.14; H(l) 0.59 -3.51 1.90; H(l) -2.05 2.44 2.28"}, "notes": ["Some of the clean face's values are from a cell of another width."], "doubts": ["Some of these results are doubtful; see the notes after them."], "notes_on_the_results": {"doubts": ["AlH(CH3)*, with the layer, moves an atom of the slab by about 0.81 Å, so it doesn't simply lie on the face as that was cut.", "In rev-vdW-DF2 1 of 3 starts of AlH(CH3)* didn't stay as they were. The lowest of those bonded to a spectator, or changed or pushed off one, 0.70 eV below the given state, which may be short-lived."]}, "run_times": ["a search for a fragment's layers with the learned potential PET-MAD (260 atoms): 10,960 s on 16 vCPUs (AMD EPYC).", "anneals by molecular dynamics, and relaxations with a learned potential, and not DFT (180 atoms): 95 s on one shared H100.", "relaxations with a learned potential, and not DFT, 2 runs (180 to 186 atoms): 2 s each on one shared H100.", "rev-vdW-DF2 relaxation of a slab in our DFT code, 8 runs (180 to 186 atoms): 311 to 1,531 s each on 16 vCPUs (AMD EPYC, Intel Xeon).", "rev-vdW-DF2 single point on a slab in our DFT code, with a search for lower electronic states, 4 runs (180 to 186 atoms): 63 to 484 s each on 16 vCPUs (AMD EPYC, Intel Xeon).", "a search for a fragment's poses with the learned potential PET-MAD (116 atoms): 326 s on 16 vCPUs (AMD EPYC).", "a search for a fragment's poses among spectators with the learned potential PET-MAD (186 atoms): 1,654 s on 16 vCPUs (Intel Xeon).", "r²SCAN+rVV10 single point on a slab in our DFT code, with a search for lower electronic states, 2 runs (180 to 186 atoms): 354 to 384 s each on 16 vCPUs (AMD EPYC, Intel Xeon).", "optB88-vdW single point on a slab in our DFT code, with a search for lower electronic states, 2 runs (180 to 186 atoms): 135 to 178 s each on 16 vCPUs (AMD EPYC).", "RPBE single point on a slab in our DFT code, with a search for lower electronic states, 2 runs (180 to 186 atoms): 119 to 126 s each on 16 vCPUs (AMD EPYC).", "rev-vdW-DF2 force constants of an adsorbate by finite differences in our DFT code (186 atoms): 940 s on 16 vCPUs (AMD EPYC)."]}